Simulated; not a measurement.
{"formula": "BaTiO3", "space_group": "P4mm", "property": "a dopant's or impurity's charge states, levels and formation energy", "of": {"defect": "Nb on Ba's site"}, "series": ["Guests on Ba's site in BaTiO3 (P4mm)", "Nb on Ba's site in different crystals"], "results": {"r²SCAN": {"method": {"name": "r²SCAN supercell at one k-point, searched from several starting structures in PBEsol, corrected for its size, and set against HSE06's band edges, with the energies of the states that are stable or nearly so from a larger supercell of 130 atoms", "program": "VASP 6.6.1 for the supercells and the alignment of the band edges, and our DFT code for the host's permittivities, gap in HSE06 and competing phases, with our own scripts for the search, the relaxations and the size correction", "known_error": "As it's run here, against 33 measured levels of 4d and 5d metals on a site (21 in Si or Ge), this method was 0.18 eV off on average, or 14% of the gap (35% at worst), and mostly too high, where guessing mid-gap is 26% off. Any that it didn't find in the gap (5) count as at its edge. That passed our mark. The tests of the method as it's run here weren't blind: the calculation, and our rules for which values count, were refined after results on those cases had been seen, though nothing was fitted to them. Formation energies were checked only for 8 interstitial 3d metals in Si, and were 0.43 eV (16%) from measured ones on average, and mostly too low.", "formation_energies": "They are VASP's, all lowered by 0.06 eV, which is our DFT code's difference from it on single points at a charge of +3, each with its own elements. That is because VASP's PAW files here are lighter."}, "values": {"host_band_gap_in_HSE06_eV": 3.31, "stable_charges": [3, 2, 1], "further_charges_may_be_stable": true, "transition_levels": [{"charges": "+3/+2", "rests_on": "the carrier's orbital in the distorted cell without it, which avoids self-interaction", "above_valence_band_eV": 2.44, "below_conduction_band_eV": 0.87, "kind": "electron localised at the defect"}, {"charges": "+2/+1", "above_valence_band_eV": null, "below_conduction_band_eV": null}], "formation_energy_with_fermi_level_at_valence_band_top_eV": {"+3": -6.59, "+2": -4.15, "+1": null}, "formation_energy_with_fermi_level_in_mid_gap_eV": -1.63, "growth_for_these_energies": {"favours_the_defect": "most", "chemical_potentials_from_elements_at_0_K_eV": {"Nb": -0.14, "Ba": -2.29}, "in_equilibrium_with": ["solid Ba₂Ti₁₃O₂₂ from the Materials Project", "solid Ba₃Ti₂NbO₉ from Alexandria", "solid Ba₂Ti₆O₁₃ from the Materials Project"]}, "unpaired_electrons": {"+3": 0, "+2": 1}, "capture_of_a_carrier": {"charge_before": 2, "captures": "hole", "zero_phonon_line_eV": 2.44, "relaxation_energy_eV": 0.78, "mean_phonon_energy_meV": 67, "huang_rhys_factor": 11.5, "classical_barrier_to_nonradiative_capture_eV": 0.89, "emission_peak_if_radiative_eV": 1.66, "emission_width_at_300_K_eV": 0.58}}, "bader_charges": {"method": "Bader's partition of r²SCAN's density in our DFT code, on VASP's structures and spins, in units of e. They are usually much smaller than formal charges.", "by_the_cell's_charge": {"+3": {"guest": 2.78, "atom_that_it_replaces": 1.57, "nearest_neighbours": [{"element": "O", "count": 5, "mean_charge": -1.24, "in_the_perfect_crystal": -1.3}]}}}, "second_code": {"method": "Our DFT code repeated the stable states in r²SCAN as single points on VASP's structures and spins, with its own PAW files and its own energies of the elements. It then searched each for a lower electronic state, with the spin free and the atoms held. The structures, the band edges, any change in a larger supercell and any hydrogen-like estimate are taken from the first calculation, so those aren't checked. For a localised carrier only the closed shell at its structure was repeated, since its energy is taken from that.", "levels_above_valence_band": {"(+3/+2)": {"VASP_eV": 2.44, "dft_eV": 2.48, "difference_as_percent_of_the_gap": 1.1}}, "formation_energy_from_the_elements_in_mid_gap": {"VASP_eV": 0.59, "dft_eV": 0.53, "difference_as_percent": -10.6}, "search_by_charge": {"+3": "It found no state more than 0.05 eV lower."}}}, "HSE06": {"method": {"name": "HSE06 supercell at one k-point, with the atoms relaxed from where r²SCAN left them after a search in PBEsol, and also from where the other hybrid did, and corrected for its size, with r²SCAN's changes of energy in a larger supercell of 130 atoms", "program": "Our DFT code, after the semilocal runs in VASP 6.6.1, with our own scripts for the search, the relaxations and the size correction", "known_error": "As it's run here, against 33 measured levels of 4d and 5d metals on a site (21 in Si or Ge), this method was 0.12 eV off on average, or 10% of the gap (32% at worst), and mostly too high, where guessing mid-gap is 26% off. Any that it didn't find in the gap (6) count as at its edge. That passed our mark. The tests of the method as it's run here weren't blind: the calculation, and our rules for which values count, were refined after results on those cases had been seen, though nothing was fitted to them."}, "values": {"host_band_gap_eV": 3.35, "stable_charges": [3, 2, 1, 0], "further_charges_may_be_stable": true, "transition_levels": [{"charges": "+3/+2", "above_valence_band_eV": 2.42, "below_conduction_band_eV": 0.93}, {"charges": "+2/+1", "above_valence_band_eV": 3.28, "below_conduction_band_eV": 0.06}, {"charges": "+1/0", "above_valence_band_eV": null, "below_conduction_band_eV": null}], "capture_of_a_carrier": {"charge_before": 2, "captures": "hole", "zero_phonon_line_eV": 2.42, "relaxation_energy_eV": 1.2, "mean_phonon_energy_meV": 64, "huang_rhys_factor": null, "classical_barrier_to_nonradiative_capture_eV": 0.31, "emission_peak_if_radiative_eV": 1.22, "emission_width_at_300_K_eV": 0.71}}}, "DD-RSH-CAM": {"method": {"name": "DD-RSH-CAM supercell at one k-point, with the atoms relaxed from where r²SCAN left them after a search in PBEsol, and also from where the other hybrid did, and corrected for its size, with r²SCAN's changes of energy in a larger supercell of 130 atoms", "program": "Our DFT code, after the semilocal runs in VASP 6.6.1, with our own scripts for the search, the relaxations and the size correction", "known_error": "As it's run here, against 31 measured levels of 4d and 5d metals on a site (21 in Si or Ge), this method was 0.17 eV off on average, or 13% of the gap (32% at worst), and mostly too high, where guessing mid-gap is 25% off. Any that it didn't find in the gap (6) count as at its edge. That passed our mark. It gave no value for 2 more. The tests of the method as it's run here weren't blind: the calculation, and our rules for which values count, were refined after results on those cases had been seen, though nothing was fitted to them."}, "values": {"host_band_gap_eV": 4.31, "stable_charges": [3, 2, 1, 0], "further_charges_may_be_stable": true, "transition_levels": [{"charges": "+3/+2", "above_valence_band_eV": 2.85, "below_conduction_band_eV": 1.46}, {"charges": "+2/+1", "above_valence_band_eV": 3.65, "below_conduction_band_eV": 0.67}, {"charges": "+1/0", "above_valence_band_eV": null, "below_conduction_band_eV": null}], "capture_of_a_carrier": {"charge_before": 2, "captures": "hole", "zero_phonon_line_eV": 2.85, "relaxation_energy_eV": 1.32, "mean_phonon_energy_meV": 64, "huang_rhys_factor": null, "classical_barrier_to_nonradiative_capture_eV": 0.44, "emission_peak_if_radiative_eV": 1.53, "emission_width_at_300_K_eV": 0.74}}}}, "agreement": "The functionals r²SCAN, HSE06 and DD-RSH-CAM agree that this defect can turn positive (a donor level), but not on its charges: in r²SCAN it is stable at a charge of +3, +2 and +1; in HSE06 and DD-RSH-CAM at +3, +2, +1 and 0. A level counts here however deep it is, and needn't dope the crystal. In r²SCAN a state at a disputed charge isn't counted, so that difference may not be real. Further charges may be stable in each. Of the levels that can be compared, (+2/+1) differs most: HSE06 and DD-RSH-CAM put it 98% and 85% of the way up their gaps, and differ by 13% of the gap. Levels that aren't settled in r²SCAN, HSE06 and DD-RSH-CAM are left out of this comparison, and may differ more. These results aren't independent: the hybrids start from r²SCAN's structures and spins, or from each other's, and try no other charge, and r²SCAN takes HSE06's band edges.", "formation_energy_from_the_elements_in_mid_gap": {"about": "The guest comes from its element at 0 K, and any atom that it replaces returns to its own, so no compound limits their chemical potentials. The Fermi level is in the middle of HSE06's gap, and each method has its own lowest charge there. The elements have r²SCAN's structures and magnetic orders in each method, but for weak moments and moves worth under 0.05 eV, and any change that r²SCAN found in a larger supercell is added in each. Unless it's noted otherwise, the r²SCAN and rev-vdW-DF2 values are VASP's, shifted by our DFT code's difference from it on single points in r²SCAN. The HSE06 value comes from the same code and supercells as its levels, with no dispersion forces. The rev-vdW-DF2 value comes from single points in VASP on r²SCAN's structures and spins, at each charge within 0.5 eV of the lowest in r²SCAN. HSE06's and rev-vdW-DF2's formation energies haven't been checked against measurements. HSE06's value rests on elemental Nb, and a hybrid is poorly suited to a metal with partly filled d bands.", "r²SCAN": {"program": "VASP, shifted towards our DFT code", "charge": 3, "energy_eV": 0.53}, "HSE06": {"program": "our DFT code", "charge": 3, "energy_eV": 0.31, "by_charge_with_fermi_level_at_valence_band_top_eV": {"+3": -4.71, "+2": -2.29, "+1": 1.0}}, "rev-vdW-DF2": {"program": "VASP, shifted towards our DFT code", "charge": 3, "energy_eV": 0.99}, "agreement": {"on_the_sign": "they agree", "spread_eV": 0.68, "spread_as_percent_of_the_mean_size": 111}}, "explaining_quantities": {"about": "These are for the first supercell, and the charges that came out stable, except those whose energy is only an estimate. Each functional relaxes from the last one's structure, and stops once it's predicted to gain under 8 meV more (16 in r²SCAN, after its first step), so distances may be a few hundredths of an Å off its own minimum, or still the last one's. One k-point can split bonds that should be equal, by as much as 6% for a soft centre in a narrow gap, and so a splitting of that size doesn't show a real distortion. A guest's move off its site may be false too. Orbitals are Kohn–Sham ones at the supercell's one k-point, which misses the band edges, and count from that functional's own valence-band top with no correction for the cell's charge, so they aren't transition levels. The nearest atoms needn't all be bonded.", "host_band_edges_on_r²SCAN's_structure_with_the_mean_potentials_aligned": {"r²SCAN": {"valence_band_top_eV": 0.0, "conduction_band_bottom_eV": 2.18}, "HSE06": {"valence_band_top_eV": -0.72, "conduction_band_bottom_eV": 2.58}}, "r²SCAN": {"moments_and_shares": "within VASP's atomic spheres", "nearest_atoms_of_the_replaced_atom_Å": {"O": [2.8, 2.8, 2.81, 2.81, 2.81, 2.81, 2.81, 2.81, 2.91, 2.91, 2.92, 2.92]}, "by_charge": {"+3": {"nearest_atoms_Å": {"O": [1.92, 1.96, 1.97, 2.05, 2.05, 2.68, 3.06, 3.34], "Ti": [3.0, 3.12, 3.23], "Ba": [3.37]}, "guest_off_its_site_Å": 0.98, "largest_move_of_a_host_atom_Å": 0.88, "the_cell's_moment_μB": 0, "highest_filled_orbital": {"eV": -0.41, "percent_on_the_guest": 0}, "lowest_empty_orbital": {"eV": 2.45, "percent_on_the_guest": 57}}, "+2": {"nearest_atoms_Å": {"O": [1.97, 2.01, 2.03, 2.05, 2.48, 2.66, 3.05, 3.15], "Ti": [3.06, 3.09, 3.21, 3.28]}, "guest_off_its_site_Å": 0.94, "largest_move_of_a_host_atom_Å": 0.4, "percent_of_the_trapped_carrier_on_the_guest": 75}}}, "HSE06": {"moments_and_shares": "Hirshfeld's and Voronoi's, in our DFT code", "nearest_atoms_of_the_replaced_atom_Å": {"O": [2.78, 2.79, 2.79, 2.79, 2.81, 2.81, 2.82, 2.82, 2.93, 2.93, 2.93, 2.94]}, "by_charge": {"+3": {"nearest_atoms_Å": {"O": [1.91, 1.93, 1.97, 2.01, 2.02, 2.79, 3.09, 3.38], "Ti": [3.0, 3.14, 3.22], "Ba": [3.36]}, "guest_off_its_site_Å": 1.01, "largest_move_of_a_host_atom_Å": 0.92, "the_cell's_moment_μB": 0, "highest_filled_orbital": {"eV": -0.49, "percent_on_the_guest": 0}, "lowest_empty_orbital": {"eV": 3.73, "percent_on_the_guest": 50}}, "+2": {"nearest_atoms_Å": {"O": [1.96, 1.97, 2.0, 2.0, 2.71, 2.97, 3.01, 3.14], "Ti": [3.09, 3.16, 3.17, 3.21]}, "guest_off_its_site_Å": 0.99, "largest_move_of_a_host_atom_Å": 0.31, "the_cell's_moment_μB": 1, "moment_on_the_guest_μB": 0.78, "highest_filled_orbital": {"eV": 1.63, "percent_on_the_guest": 65}, "lowest_empty_orbital": {"eV": 3.83, "percent_on_the_guest": 4}}, "+1": {"nearest_atoms_Å": {"O": [2.06, 2.06, 2.1, 2.1, 2.68, 2.92, 2.98, 3.14], "Ti": [3.04, 3.13, 3.17, 3.2]}, "guest_off_its_site_Å": 0.93, "largest_move_of_a_host_atom_Å": 0.24, "the_cell's_moment_μB": 2, "moment_on_the_guest_μB": 1.5, "highest_filled_orbital": {"eV": 2.65, "percent_on_the_guest": 62}, "lowest_empty_orbital": {"eV": 3.82, "percent_on_the_guest": 1}}}}, "DD-RSH-CAM": {"moments_and_shares": "Hirshfeld's and Voronoi's, in our DFT code", "nearest_atoms_of_the_replaced_atom_Å": {"O": [2.78, 2.79, 2.79, 2.79, 2.81, 2.81, 2.82, 2.82, 2.93, 2.93, 2.93, 2.94]}, "by_charge": {"+3": {"nearest_atoms_Å": {"O": [1.9, 1.92, 1.94, 2.0, 2.01, 2.88, 3.07, 3.38], "Ti": [3.0, 3.15, 3.2], "Ba": [3.35]}, "guest_off_its_site_Å": 1.02, "largest_move_of_a_host_atom_Å": 0.97, "the_cell's_moment_μB": 0, "highest_filled_orbital": {"eV": -0.5, "percent_on_the_guest": 0}, "lowest_empty_orbital": {"eV": 4.56, "percent_on_the_guest": 56}}, "+2": {"nearest_atoms_Å": {"O": [1.95, 1.96, 1.97, 1.97, 2.86, 3.0, 3.05, 3.11], "Ti": [3.11, 3.16, 3.16, 3.18]}, "guest_off_its_site_Å": 1.01, "largest_move_of_a_host_atom_Å": 0.29, "the_cell's_moment_μB": 1, "moment_on_the_guest_μB": 0.79, "highest_filled_orbital": {"eV": 1.65, "percent_on_the_guest": 65}, "lowest_empty_orbital": {"eV": 4.79, "percent_on_the_guest": 8}}, "+1": {"nearest_atoms_Å": {"O": [1.95, 1.96, 1.98, 1.99, 2.73, 2.9, 3.09, 3.14], "Ti": [3.08, 3.13, 3.17, 3.21]}, "guest_off_its_site_Å": 0.98, "largest_move_of_a_host_atom_Å": 0.34, "the_cell's_moment_μB": 2, "moment_on_the_guest_μB": 0.79, "highest_filled_orbital": {"eV": 1.85, "percent_on_the_guest": 1}, "lowest_empty_orbital": {"eV": 4.93, "percent_on_the_guest": 34}}}}}, "structure": {"host": {"relaxed_in": "r²SCAN", "relaxed_by": "our DFT code", "cell": {"a": 3.972, "c": 4.113}, "sites": [["Ba", "1a", 0, 0, 0], ["Ti", "1b", 0.5, 0.5, 0.4818], ["O", "1b", 0.5, 0.5, 0.0394], ["O", "2c", 0.5, 0, 0.5223]], "starting_structure": "a measured one from the Crystallography Open Database"}, "defect_in_r²SCAN": {"supercell_vectors_Å": [[-3.972, -7.944, -4.113], [3.972, -7.944, 4.113], [-7.944, 3.972, 4.113]], "the_16_nearest_atoms_from_the_guest_by_charge_Å": {"+3": [["O", -1.57, -0.11, -1.1], ["O", 0.21, 1.65, -1.04], ["O", -1.09, 1.18, 1.15], ["O", 1.92, -0.11, -0.71], ["O", 0.18, -1.86, -0.84], ["O", -1.58, -1.88, 1.05], ["Ti", -1.83, 1.95, -1.36], ["O", 2.19, 1.84, 1.09], ["Ti", -1.77, -2.25, -1.25], ["Ti", 2.36, 1.87, -1.16], ["O", 2.28, -2.19, 1.08], ["Ba", 0.3, -0.14, -3.35], ["Ti", 2.34, -2.18, -1.15], ["O", -1.72, -0.2, 3.28], ["O", 0.36, 1.85, 3.25], ["O", 0.32, -2.17, 3.1]], "+2": [["O", -1.69, -0.03, -1.02], ["O", 0.15, 1.76, -0.95], ["O", 0.12, -1.81, -0.9], ["O", 1.89, -0.04, -0.81], ["O", -1.55, 1.64, 1.03], ["O", -1.66, -1.8, 1.04], ["O", 2.11, 1.93, 1.08], ["Ti", -1.91, 2.04, -1.24], ["Ti", -1.88, -2.13, -1.23], ["O", 2.14, -2.04, 1.08], ["Ti", 2.22, 1.99, -1.17], ["Ti", 2.23, -2.08, -1.19], ["Ba", 0.18, -0.02, -3.31], ["O", -1.83, -0.05, 3.2], ["O", 0.21, 1.95, 3.15], ["O", 0.19, -2.06, 3.12]]}}}, "notes": {"on all the methods": ["By its imaginary polar vibration the perfect crystal would distort at 0 K, and these numbers are for the undistorted form.", "Charges from +3 to +1 were calculated, in a supercell of 60 atoms whose images lie 9.8 Å apart. There, at one mean-value k-point, away from Γ, VASP relaxed 47 defect structures with PBEsol, and then, with r²SCAN, the best at each charge that the defect held. A relaxation stops, often at its first step in the second functional, once it is predicted to gain under 4 meV more in the first or 8 meV in the second (16 after its first step), and that gain is counted. One that runs out of steps may have up to 50 meV left. The size correction (after Kumagai and Oba) uses a static permittivity taken as 21 to over 200 by axis. In our DFT code's perturbation theory with r²SCAN a polar vibration is imaginary, at 130i cm⁻¹, so the crystal has no static permittivity of its own, and that vibration is taken as real and very soft. Of the structures in PBEsol, 24 began from random distortions, at charges of +3 and +2. Where PBEsol left other forms near the best there, the lowest few were relaxed in r²SCAN too. Last, five in PBEsol began from the best structure of a nearby charge. That stage, with its finds carried to nearby charges, lowered the first supercell's own state by 0.11 eV at +3.", "Only the nearest neighbours are listed, so longer bonds may be left out.", "Every value leaves out spin–orbit coupling, which in r²SCAN hardly changes the host's gap.", "The host was relaxed with its symmetry kept. On a coarser k-mesh that both codes took, VASP's gap with the supercell's PAW files differs from our DFT code's in HSE06 by −0.095 eV (−2.9%), and in DD-RSH-CAM by −0.104 eV (−2.4%). The conduction-band bottom is set by our DFT code's gap, so depths below it from VASP's cells would change by as much against VASP's own.", "DD-RSH-CAM's share of exact exchange comes from the electronic permittivity in r²SCAN, and wasn't made self-consistent. Fitted to the screening in the random-phase approximation on r²SCAN's bands, its inverse range is 1.45 Å⁻¹.", "The search can still miss a lower structure. In 91 settled defects of a random sample, twelve further random starting structures at each charge that they held lowered the least energy at some Fermi level by over 0.1 eV in 11, in r²SCAN's first supercell. The median of those falls was 0.4 eV (17% of the gap), and the largest 1.9 eV. Counting unstable charges too, 27 of 424 states fell by over 0.1 eV. This record's values include no such further random structures.", "At a charge of +3, the stage with random starts replaced the search's earlier state, for a gain of under 0.5 eV. That earlier state didn't go on to any larger supercell or hybrid, where it could be the lower. ", "To scale any error here, 0.1 eV is 3% of this crystal's gap in HSE06. The tests and other runs of ours that the methods' notes cite mostly used earlier builds of the programs."], "on r²SCAN": ["Aligned by the mean electrostatic potential, HSE06's valence-band top lies 0.73 eV below r²SCAN's, and its conduction-band bottom 0.40 eV above r²SCAN's, whose gap is 2.18 eV with the supercell's settings. Unless it is said below, a deep level stays put while those edges move, so its depth changes by that edge's shift.", "With r²SCAN, VASP also relaxed the states that are stable or nearly so in a larger supercell, of 130 atoms whose images lie 12.6 Å apart, and corrected them likewise. That changed their energies by +0.03 eV at +3, −0.08 eV at +2 and −0.09 eV at +2 with the electron trapped. The results include those changes, while the structures are the first cell's. Any other charge takes the change of the nearest one that was repeated without a trapped carrier. Counting from the valence-band top, the first cell alone gave (+3/+2) at 2.55 eV; (+2/+1) not settled; (+1/0) not settled. A still larger cell might move (+3/+2) by up to as much again, either way.", "At the level (+3/+2) the electron is localised on a single Nb (one with 6 O neighbours). Its energy is taken from the orbital that it fills, in the distorted cell with that orbital empty, since r²SCAN would spread it out, and moves with the conduction-band bottom from r²SCAN to HSE06. The level (+2/+1) isn't given: a further electron may well be held like the one before it, but this method can't show how deeply. It isn't known whether the defect can turn negative.", "At a charge of +3, it has 6 O at 1.92 to 2.68 Å, where Ba had 12 O at 2.79 to 2.93 Å (of which 6 O are now 3.06 to 3.84 Å away), and lies 1.0 Å off the site, and one O atom has moved 0.9 Å towards the defect's site. At a charge of +2 the defect has the localised electron. 75% of its orbital is on one Nb. The Nb's 6 bonds to O, of 1.92 to 2.68 Å, change by between −0.03 and +0.50 Å. The Nb moves 0.20 Å relative to those neighbours.", "At a charge of +2 the defect can capture a hole from the valence-band top, which frees 2.44 eV. The atoms then move, by 3.6 amu^½ Å in mass-weighted distance, and give 0.78 eV to phonons, so the emission peaks at 1.66 eV. That relaxation includes its change of −0.08 eV from the first supercell to the larger one in r²SCAN, since that cell changed the two charges' energies unequally. Of the first supercell's 0.86 eV, 0.43 eV is the correction for the cell's size, mostly for the ions' polarisation beyond it. The motion and its forces are only those within the cell. By the forces that set off that motion, the phonons' mean energy is 67 meV, and so the Huang–Rhys factor is 12. That makes the band 0.54 eV wide at half its height in the cold, and 0.58 eV at 300 K. The two states' parabolas cross 0.89 eV up, which is the classical barrier to capture without light. Any error in HSE06's gap passes into these energies. Stiff modes rule the phonons' mean energy, so the Huang–Rhys factor is a lower bound. This isn't the light of a transition within Nb's own d or f shells, which wasn't calculated. The hole is taken from its band's edge, though by this method it first traps itself in this crystal, by perhaps 0.20 eV, which would lower the zero-phonon line by as much. In our tests of an earlier version of this method in GaN, emission peaks were 0.15 to 0.9 eV too low, or 4 to 26% of its gap.", "Where Nb has a partly filled d or f shell, its levels are less sure, since r²SCAN misplaces such a shell. At a charge of +1 a state with two unpaired electrons lay lowest in PBEsol, but had some of its charge in a band. So the one that was kept, with no unpaired electrons, may be an excited state, and that charge more stable than it seems.", "These further numbers aren't settled. By r²SCAN's own states, at +3, +2 and +1, without the trapped one, (+2/+1) lies 0.81 eV inside the conduction band.", "Whether a charge more negative than +1 is stable isn't known, since that turns on an energy that this method can't give.", "These numbers aren't settled, and are only for information. With the Fermi level at the valence-band top, the formation energy came out at −0.84 eV or less at a charge of +1 and 2.46 eV or less at 0. A bound isn't a run's energy, but that of the next charge with a weakly bound carrier added.", "O₂ is taken as no richer than at 1000 K and 1 bar, and all else is at 0 K. With the Fermi level less than 2.20 eV above the valence-band top its energy is below zero, so it would form until it had pushed the Fermi level back.", "In such a compound of Ti, HSE06's gap may be too wide as well as too narrow, and the levels' depths err with it. The edges' error also passes into the formation energies of charged states, and of those with a shallow or localised carrier.", "The chemical potentials rest on energies at 0 K in r²SCAN, by our DFT code, of the elements, the host and any competing phases, each relaxed within its symmetry and searched for lower magnetic states in small cells. Those phases were picked from lists of known and predicted crystals by earlier calculations and learned potentials' estimates, so one may have been missed. Unmeasured cells that seem to be only the host with a little of the guest weren't counted.", "The potentials depend on a compound of which our lists have no measured structure. If it isn't really so stable, the defect would usually cost less."], "on HSE06": ["Our DFT code then relaxed the perfect cell and six of the defect's structures in HSE06, on the same lattice. The perfect cell's atoms moved by up to 0.03 Å, which gained 0.16 eV, and the defect's structures were given the same moves beforehand. The valence-band top and the gap of 3.35 eV are HSE06's by our DFT code for the crystal's own cell, whose atoms were relaxed likewise, but on a k-mesh and with its symmetry kept. That widened the gap by 0.04 eV.", "At each structure's end our DFT code searched for a lower electronic state, with the net spin free. The atoms were held in that search, so it can miss a state that is lower only once they have moved. For the states that count it found none more than 0.03 eV lower.", "At a charge of +1 the defect was also relaxed from the structure and spin that it has in DD-RSH-CAM, which gave the state that counts, whose gain on relaxing is from there.", "With r²SCAN, VASP also relaxed the states that are stable or nearly so in a larger supercell, of 130 atoms whose images lie 12.6 Å apart, and corrected them likewise. That changed their energies by +0.03 eV at +3 and −0.09 eV at +2. HSE06 wasn't run in that cell, and its energies at those charges are given the same changes. A still larger cell might move a level by up to as much again, either way. Any other charge takes the change of the nearest one that was repeated without a trapped carrier. Where its own electron is spread and not trapped, that state takes the change of the one without it.", "As the Fermi level rises through the gap, the defect's charge goes from +3 to +2, then +1, then 0. (+3/+2) lies 2.42 eV above the valence-band top and 0.93 eV below the conduction-band bottom. (+2/+1) lies 3.28 eV above the valence-band top and 0.06 eV below the conduction-band bottom. (+1/0) isn't settled: at a charge of 0, a further electron may well be held like the one before it, but this method can't show by how much. It isn't known whether the defect can turn negative.", "Counting from the valence-band top, the study from r²SCAN's energies, in HSE06's gap of 3.31 eV on r²SCAN's structure, has (+3/+2) at 2.44 eV; (+2/+1) not settled; (+1/0) not settled. That study's energy at a charge of +2 isn't plain r²SCAN's, whose self-interaction tends to spread a carrier. The trapped electron's energy is taken from its orbital, as calculated in the same structure without that carrier. Not all of that study's levels are settled.", "At a charge of +3, it has 6 O at 1.91 to 2.79 Å, where Ba had 12 O at 2.78 to 2.94 Å (of which 6 O are now 3.09 to 3.89 Å away), and lies 1.0 Å off the site, and one O atom has moved 0.9 Å towards the defect's site. At a charge of +2, with one unpaired electron and 78% of the atoms' spin on one Nb, it has 7 O at 1.96 to 3.01 Å, where Ba had 12 O at 2.78 to 2.94 Å (of which 5 O are now 3.14 to 3.80 Å away), and lies 1.0 Å off the site. At a charge of +1, with two unpaired electrons and 75% of the atoms' spin on one Nb, it has 7 O at 2.06 to 2.98 Å, where Ba had 12 O at 2.78 to 2.94 Å (of which 5 O are now 3.14 to 3.77 Å away), and lies 0.9 Å off the site.", "The defect's own relaxation in HSE06 gained 0.13 eV at +3, 0.12 eV at +2 and 0.02 eV at +1. With self-interaction taken out, the study in r²SCAN traps an electron 0.87 eV from the conduction-band bottom, at a charge of +2. Methods can differ by half an eV or more on such a carrier, even on one structure.", "At a charge of +2 the defect can capture a hole from the valence-band top, which frees 2.42 eV. The atoms then move, by 5.5 amu^½ Å in mass-weighted distance, and give 1.20 eV to phonons, so the emission peaks at 1.22 eV. Of that relaxation, 0.48 eV is the correction for the cell's size, mostly for the ions' polarisation beyond it. The motion and its forces are only those within the cell. By the forces that set off that motion, the phonons' mean energy is 64 meV. That makes the band 0.65 eV wide at half its height in the cold, and 0.71 eV at 300 K. The two states' parabolas cross 0.31 eV up, which is the classical barrier to capture without light. Any error in HSE06's gap passes into these energies. Stiff modes rule the phonons' mean energy, and far softer ones the atoms' motion, so that Huang–Rhys factor can't be trusted. This isn't the light of a transition within Nb's own d or f shells, which wasn't calculated. This hybrid's light, as it's calculated here, wasn't checked against measurement.", "Where Nb has a partly filled d or f shell, its levels are less sure, since its starting structures and spins come from semilocal functionals, and a hybrid too can misplace such a shell.", "In such a compound of Ti, HSE06's gap may be too wide as well as too narrow, and the levels' depths err with it."], "on DD-RSH-CAM": ["Our DFT code then relaxed the perfect cell and six of the defect's structures in DD-RSH-CAM, on the same lattice. The perfect cell's atoms moved by up to 0.04 Å, which gained 0.24 eV, and the defect's structures were given the same moves beforehand. The valence-band top and the gap of 4.31 eV are DD-RSH-CAM's by our DFT code for the crystal's own cell, whose atoms were relaxed likewise, but on a k-mesh and with its symmetry kept. That widened the gap by 0.05 eV. DD-RSH-CAM's share of exact exchange falls from 100% at short range to 18% at long range, which is the inverse of the crystal's electronic permittivity, and is half way between at 0.3 Å. Where a band edge is made of d levels whose shell isn't full, DD-RSH-CAM's gap can be far too wide: by 1 to 3 eV in the monoxides from MnO to NiO (Liu et al., 2020, J. Phys.: Condens. Matter 32, 015502). In our tests it is 0.7 eV too wide in TiO₂, whose shell is empty, and in LiCoO₂, whose cobalt has no moment, it is 6.5 eV where HSE06 gives 4.2.", "At each structure's end our DFT code searched for a lower electronic state, with the net spin free. The atoms were held in that search, so it can miss a state that is lower only once they have moved. For the states that count it found none more than 0.03 eV lower.", "At a charge of +1 the defect was also relaxed from the structure and spin that it has in HSE06, which gave the state that counts, whose gain on relaxing is from there.", "With r²SCAN, VASP also relaxed the states that are stable or nearly so in a larger supercell, of 130 atoms whose images lie 12.6 Å apart, and corrected them likewise. That changed their energies by +0.03 eV at +3 and −0.09 eV at +2. DD-RSH-CAM wasn't run in that cell, and its energies at those charges are given the same changes. A still larger cell might move a level by up to as much again, either way. Any other charge takes the change of the nearest one that was repeated without a trapped carrier. Where its own electron is spread and not trapped, that state takes the change of the one without it.", "As the Fermi level rises through the gap, the defect's charge goes from +3 to +2, then +1, then 0. (+3/+2) lies 2.85 eV above the valence-band top and 1.46 eV below the conduction-band bottom. (+2/+1) lies 3.65 eV above the valence-band top and 0.67 eV below the conduction-band bottom. (+1/0) isn't settled: at a charge of 0, a further electron may well be held like the one before it, but this method can't show by how much. It isn't known whether the defect can turn negative.", "Counting from the valence-band top, the study from r²SCAN's energies, in HSE06's gap of 3.3 eV, has (+3/+2) at 2.44 eV; (+2/+1) not settled; (+1/0) not settled. That puts (+3/+2) 0.87 eV below HSE06's conduction-band bottom. That study's energy at a charge of +2 isn't plain r²SCAN's, whose self-interaction tends to spread a carrier. The trapped electron's energy is taken from its orbital, as calculated in the same structure without that carrier. Not all of that study's levels are settled.", "At a charge of +3, it has 6 O at 1.90 to 2.88 Å, where Ba had 12 O at 2.77 to 2.95 Å (of which 6 O are now 3.07 to 3.89 Å away), and lies 1.0 Å off the site, and one O atom has moved 1.0 Å towards the defect's site. At a charge of +2, with one unpaired electron and 78% of the atoms' spin on one Nb, it has 6 O at 1.95 to 3.00 Å, where Ba had 12 O at 2.77 to 2.95 Å (of which 6 O are now 3.05 to 3.80 Å away), and lies 1.0 Å off the site. At a charge of +1, with two unpaired electrons and 81% of the atoms' spin on one Ti and one Nb, it has 6 O at 1.95 to 2.90 Å, where Ba had 12 O at 2.77 to 2.95 Å (of which 6 O are now 3.09 to 3.80 Å away), and lies 1.0 Å off the site.", "The defect's own relaxation in DD-RSH-CAM gained 0.25 eV at +3, 0.18 eV at +2 and 0.06 eV at +1. With self-interaction taken out, the study in r²SCAN traps an electron 0.87 eV from the conduction-band bottom, at a charge of +2. Methods can differ by half an eV or more on such a carrier, even on one structure.", "At a charge of +2 the defect can capture a hole from the valence-band top, which frees 2.85 eV. The atoms then move, by 6.9 amu^½ Å in mass-weighted distance, and give 1.32 eV to phonons, so the emission peaks at 1.53 eV. Of that relaxation, 0.51 eV is the correction for the cell's size, mostly for the ions' polarisation beyond it. The motion and its forces are only those within the cell. By the forces that set off that motion, the phonons' mean energy is 64 meV. That makes the band 0.68 eV wide at half its height in the cold, and 0.74 eV at 300 K. The two states' parabolas cross 0.44 eV up, which is the classical barrier to capture without light. Any error in DD-RSH-CAM's gap passes into these energies. Stiff modes rule the phonons' mean energy, and far softer ones the atoms' motion, so that Huang–Rhys factor can't be trusted. This isn't the light of a transition within Nb's own d or f shells, which wasn't calculated. This hybrid's light, as it's calculated here, wasn't checked against measurement.", "Where Nb has a partly filled d or f shell, its levels are less sure, since its starting structures and spins come from semilocal functionals, and a hybrid too can misplace such a shell."]}, "run_times": ["HSE06 single point, with a search for lower states, in our DFT code, 2 runs (60 atoms): 127 to 219 s each on 8 vCPUs (AMD EPYC).", "HSE06 relaxation, with a search for lower states, in our DFT code, 8 runs (60 atoms): 163 to 2,037 s each on 8 vCPUs (AMD EPYC, Intel Xeon).", "HSE06 band edges of the host in our DFT code (5 atoms): 8 s on 16 vCPUs (AMD EPYC).", "HSE06 relaxation of the host's own cell in our DFT code (5 atoms): 14 s on 8 vCPUs (AMD EPYC).", "HSE06 band edges of the host in our DFT code (5 atoms): 40 s on 8 vCPUs (Intel Xeon).", "DD-RSH-CAM single point, with a search for lower states, in our DFT code, 2 runs (60 atoms): 257 to 339 s each on 8 vCPUs (AMD EPYC).", "DD-RSH-CAM relaxation, with a search for lower states, in our DFT code, 8 runs (60 atoms): 299 to 4,437 s each on 8 vCPUs (AMD EPYC, Intel Xeon).", "DD-RSH-CAM band edges of the host in our DFT code (5 atoms): 9 s on 16 vCPUs (AMD EPYC).", "DD-RSH-CAM relaxation of the host's own cell in our DFT code (5 atoms): 21 s on 8 vCPUs (AMD EPYC).", "DD-RSH-CAM band edges of the host in our DFT code (5 atoms): 21 s on 8 vCPUs (AMD EPYC).", "HSE06 single point of a reference in our DFT code, 2 runs (1 atoms): 19 to 20 s each on 8 vCPUs (AMD EPYC).", "r²SCAN single point, with a search for lower states, in our DFT code, 3 runs (60 atoms): 29 to 83 s each on 8 vCPUs (AMD EPYC, Intel Xeon).", "r²SCAN single point of a reference in our DFT code, 2 runs (1 atoms): 2 to 5 s each on 8 vCPUs (AMD EPYC)."]}